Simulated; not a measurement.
{"formula": "Zr4SnSe8", "space_group": "R-3m", "property": "Bader charges", "method": {"name": "r²SCAN+rVV10, with Bader's analysis of the density", "program": "our DFT code", "known_error": "In our tests on over 100 crystals, our DFT code's and VASP's mean charges of an element differed by 0.01 e in the median, and by about 0.3 e at most, in perchlorates, where our DFT code's match a calculation with all the electrons."}, "notes": ["Sites are numbered by element in the order of the structure's list, and are given only where an element's atoms differ by 0.05 e or more.", "A Bader charge is not an oxidation state: in a salt it's usually smaller, and in an alloy it also counts how the atoms share the space.", "Our own script averages the atoms' charges, and gives any maximum of the density on a bond between two like atoms of a non-metal or metalloid to those atoms.", "Electrons between the atoms, as in an electride, count as an atom's unless the density has a maximum there.", "The values leave out spin–orbit coupling."], "structure": {"cell": {"a": 7.516, "c": 21.001}, "sites": [["Zr", "3a", 0, 0, 0], ["Zr", "9e", 0.5, 0, 0], ["Sn", "3b", 0, 0, 0.5], ["Se", "6c", 0, 0, 0.2577], ["Se", "18h", 0.1649, 0.8351, 0.078]], "relaxed_in": "r²SCAN+rVV10", "starting_structure": "a calculated one from the Alexandria database"}, "values": {"mean_charges_e": {"Zr": 1.9, "Sn": 1.15, "Se": -1.1}, "charges_of_unlike_sites_e": {"Zr1": 1.85, "Zr2": 1.92}, "mean_basin_volumes_Å3": {"Zr": 13.8, "Sn": 21.4, "Se": 33.0}}, "ground_state": {"method": "r²SCAN+rVV10", "program": "our DFT code", "energy_above_hull_meV_per_atom": 72, "magnetic_order": "none"}, "run_times": {"this_property": ["Our DFT code, r²SCAN+rVV10 single point with Bader charges (13 atoms, 320 k-points): 15 s on 16 vCPUs (Intel Xeon)."]}}